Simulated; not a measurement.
{"formula": "Cu(O2)(SeO3)", "space_group": "P2_12_12_1", "property": "orbital make-up of the electronic states", "method": {"name": "r²SCAN, with Löwdin's projections of the states", "program": "our DFT code", "known_error": "In our tests on 61 crystals, our DFT code and VASP agreed within 0.05 eV on a centre and 1 point on a share nine times in ten, but another choice of orbitals often changes a share by 10 to 60% of itself, and typically moves a centre by 0.1 eV, or by 0.3 for an early metal's d and 0.7 for a metal's p."}, "notes": ["Our DFT code projects the states on free atoms' orbitals, made orthogonal by Löwdin's method, and our own script averages over energy, so counts and shares are approximate.", "A shell's centre is the mean energy of the middle 80% of its filled states, over all its element's atoms, and its marks are the means around their 10% and 90% points. Its count includes its share of the bonds, so a formally empty shell has one too.", "What a shell has below the lowest energy that is counted, as in the 2s bands of N, O and F, is left out, so its count can be short.", "Energies are from the valence-band top, and states are counted down to −12 eV. A shell may have gaps between its marks, so its centre is a mean and needn't be a level. Weight in a distant band can pull a mark far out, and the centre too.", "The shares of the highest filled and the lowest empty state are means over any states that are degenerate with them. Those within 0.3 eV can differ, since a flatter band nearby can outweigh that state.", "The rest of the states lies in shells that aren't named, such as most elements' outer s, or in no orbital, as between the atoms. Most metals' empty p shells aren't projected on, so their neighbours' counts and shares take in part of that weight.", "These states are calculated without spin–orbit coupling, which would split Se 4p.", "The remaining notes are on the crystal's structure and ground state.", "r²SCAN can choose the wrong magnetic order, or give one to a crystal that really has none."], "caution": "The crystal's structure or ground state is in some doubt; see the notes after the results.", "structure": {"cell": {"a": 5.232, "b": 7.268, "c": 10.704}, "sites": [["Cu", "4a", 0.2571, 0.0343, 0.4028], ["Se", "4a", 0.0924, 0.1852, 0.1383], ["O", "4a", 0.0202, 0.0938, 0.2815], ["O", "4a", 0.0608, 0.7218, 0.9042], ["O", "4a", 0.0805, 0.6098, 0.8194], ["O", "4a", 0.0643, 0.9881, 0.0514], ["O", "4a", 0.2001, 0.7774, 0.3968]], "relaxed_in": "r²SCAN", "starting_structure": "a calculated one from the Alexandria database"}, "values": {"filled_shells": {"Cu 3d": {"electrons_per_atom": 9.2, "centre_eV": -2.25, "lower_mark_eV": -4.5, "upper_mark_eV": -0.8}, "Se 4p": {"electrons_per_atom": 2.1, "centre_eV": -4.85, "lower_mark_eV": -6.7, "upper_mark_eV": -1.0}, "O 2p": {"electrons_per_atom": 4.5, "centre_eV": -3.8, "lower_mark_eV": -8.0, "upper_mark_eV": -0.6}}, "shares_within_0.3_eV_of_the_valence_band_top_percent": {"O 2p": 70, "Cu 3d": 22, "Se 4p": 3, "the rest": 5}, "shares_within_0.3_eV_of_the_conduction_band_bottom_percent": {"O 2p": 74, "Cu 3d": 21, "Se 4p": 1, "the rest": 5}, "shares_of_the_highest_filled_state_percent": {"O 2p": 70, "Cu 3d": 24, "Se 4p": 1, "the rest": 5}, "shares_of_the_lowest_empty_state_percent": {"O 2p": 76, "Cu 3d": 18, "Se 4p": 1, "the rest": 6}}, "ground_state": {"method": "r²SCAN", "program": "our DFT code", "energy_above_hull_meV_per_atom": 123, "magnetic_order": "antiferromagnetic"}, "notes_on_the_results": {"notes": ["The remaining notes are on the crystal's structure and ground state.", "Another structure of this formula, one from the Materials Project in space group P2_1/c, lies 39 meV per atom below the crystal.", "Without a U, the gap in r²SCAN of a compound with moments on an open d shell can be several times too narrow."]}, "run_times": {"this_property": ["Our DFT code, r²SCAN single point with density of states (28 atoms, 60 k-points, 528-point k-mesh for the density of states, spin-polarised): 4.7 min on 16 vCPUs (AMD EPYC)."]}}